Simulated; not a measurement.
{"formula": "CaNi3B2", "space_group": "P6_422", "property": "optical response and colour of a metal", "method": {"name": "r²SCAN", "program": "dft", "known_error": "In our tests on 21 metals, its reflectance near 633 nm missed the measured one by 4 percentage points in the median, but by 19 to 28 in copper, TiN and AuAl₂, and in an earlier test by 38 in VN."}, "notes": ["The spectrum is that of independent particles, without local fields or spin–orbit coupling. The free electrons' damping isn't calculated, but taken as 0.1 eV. The transitions between bands are smeared by 0.1 eV, and their lifetimes, which would smooth peaks and dips, are left out.", "A reflectance is a flat surface's at normal incidence, and the colour is that of its mirror reflection in daylight. They and ε are means over polarisations. The film is free-standing and has that mean ε, and the sunlight is AM1.5G. The sphere is far smaller than the wavelength, and a value for a range is a mean over photon energy.", "The lowest plasmon is taken as the first energy at which ε₁ rises through zero with an ε₂ under 2, or under 5 if that zero is sharp. The strongest peak of energy loss can lie far higher. Over 8 eV ε₁ often grazes zero, so the plasmon can be many eV wide, and another zero could have counted. Its energy hasn't been tested against measurement."], "structure": {"cell": {"a": 5.021, "c": 8.846}, "sites": [["Ca", "3a", 0, 0, 0], ["Ni", "3d", 0.5, 0, 0.5], ["Ni", "6f", 0.5, 0, 0.1996], ["B", "6i", 0.3729, 0.7458, 0]], "relaxed_in": "r²SCAN", "starting_structure": "a guess, made by putting other elements into another crystal's structure, and relaxing or resizing it with learned potentials"}, "values": {"unscreened_plasma_energy_of_free_electrons_eV": 1.88, "least_unscreened_plasma_energy_over_polarisations_eV": 1.58, "polarisation_of_plasmon_and_onset": "across c", "lowest_plasmon_eV": 14.98, "interband_onset_eV": null, "reflectance_percent": {"450 nm": 44, "550 nm": 54, "633 nm": 55, "650 nm": 54}, "permittivity_at_633_nm": {"ε1": 1.2, "ε2": 22}, "interband_ε2": {"0.5 eV": 95, "0.75 eV": 48, "1 eV": 31, "1.25 eV": 23, "1.5 eV": 23, "2 eV": 22, "3 eV": 9.4, "5 eV": 8.0}, "colour_CIELAB": {"L*": 78, "a*": -2, "b*": 9, "C*": 9}, "sunlight_absorbed_by_an_opaque_piece_percent": 45, "daylight_through_a_10_nm_film_percent": 25, "width_of_hyperbolic_range_eV": 0.0, "absorption_of_a_small_sphere_in_water_um2_per_um3": {"400 to 700 nm": 20, "700 to 1350 nm": 5.7}, "mean_interband_ε2_from_800_to_2500_nm": 39}, "ground_state": {"method": "r²SCAN", "program": "dft", "energy_above_hull_meV_per_atom": 21, "magnetic_order": "none"}, "notes_on_the_results": {"notes": ["The free electrons' plasma energy is 1.88 eV (2.0 across c and 1.6 along c). The plasmon is given for light polarised across c, where the crystal conducts best. That polarisation's ε₁ first rises through zero at 0.13 eV, but with an ε₂ of 188 that is too damped to count as a plasmon. The lowest zero that is sharp, or has little loss, is the plasmon at 14.98 eV.", "For light polarised across c, the ε₂ of the transitions between bands is already over 1 at 0.3 eV, the lowest energy that is looked at, so no onset is given. A clear window, in which it stays under 1 just above the plasmon, is looked for only where the plasmon lies under 5 eV.", "At 633 nm, by axis, ε is −1.9 + 16i across c and 7.2 + 33i along c. Depending on the polarisation, it reflects 53% across c and 59% along c, a contrast of 6 points.", "The absorption of a small sphere of it in water has no strong, clear peak between 0.5 and 5 eV, but rises to 53 μm² per μm³ by 5 eV. The sphere's plasmon needs ε₁ near −3.5 and a small ε₂.", "From 0.49 eV to 2.09 eV, ε₁ is negative for one polarisation and positive for another, and that is the widest of several such stretches. But to count as hyperbolic it has to be larger in size than ε₂ in both, and no such range is 0.05 eV wide. Within that stretch it comes nearest at 0.80 eV, where ε is −14 + 47i across c and 12 + 42i along c."]}, "run_times": {"this_property": ["r²SCAN single point with independent-particle optics (18 atoms, 405 k-points, 231 bands, k·p interpolation between the k-points): 2.3 min on 4 vCPUs (AMD EPYC)."]}}